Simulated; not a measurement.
{"formula": "WP2O7", "space_group": "P2_1", "property": "magnetic ground state among collinear orders", "method": {"name": "r²SCAN+U (U = 3 eV on W)", "program": "dft", "known_error": "On oxides and halides with a U in our tests, it told rightly whether a magnet has a net moment or is an antiferromagnet in 158 of 184, missed measured ordered moments by 0.3 μB on average, and gave an order to 10 of 11 that really have none. Its competing phases and elements may have used any of our builds. Put on one zero, their energies agreed within 0.13 meV per atom in nine of ten, but about one magnetic run in fifty ended in another state."}, "notes": ["The moments are spins alone, and a site's is that within a sphere whose radius is about 0.4 of its atom's shortest bond. That holds only a third to three quarters of a 4d or 5d ion's spin.", "The values with spin–orbit coupling rest on a further run, with no atom moved and the spins started along c. All the others leave it out.", "The gap in r²SCAN+U may be too narrow, but a U on Mo or W can also open a gap in a crystal that is really a metal.", "The magnetic orders were compared without spin–orbit coupling, which is strong on W, and can change which is lowest."], "caution": "Some of these results are doubtful; see the notes after them.", "structure": {"cell": {"a": 4.927, "b": 8.355, "c": 7.032, "beta": 106.75}, "sites": [["W", "2a", 0.219, 0, 0.2288], ["P", "2a", 0.2359, 0.7363, 0.6109], ["P", "2a", 0.3852, 0.3106, 0.0026], ["O", "2a", -0.0089, 0.6797, 0.6843], ["O", "2a", 0.1349, 0.838, 0.4294], ["O", "2a", 0.1475, 0.4328, 0.9628], ["O", "2a", 0.2869, 0.1399, 0.004], ["O", "2a", 0.4233, 0.8534, 0.7788], ["O", "2a", 0.4245, 0.5955, 0.5889], ["O", "2a", 0.4342, 0.8273, 0.14]], "relaxed_in": "r²SCAN+U (U = 3 eV on W)", "starting_structure": "a calculated one from the Alexandria database"}, "values": {"magnetic_order": "ferromagnetic", "kind_of_order_is_decided_in_this_method": false, "net_moment_μB_per_formula_unit": 2.0, "magnetisation_T": 0.17, "site_moments_μB": {"W": 0.96}, "with_spin_orbit": {"sizes_of_spin_moments_μB": {"W": 0.94}, "net_spin_moment_μB_per_formula_unit": 1.95}, "without_it_on_the_same_k_points": {"sizes_of_spin_moments_μB": {"W": 0.96}, "net_spin_moment_μB_per_formula_unit": 2.0}, "list_of_orders": [{"order": "parallel spins", "energy_meV_per_magnetic_atom": 0}, {"order": "spins opposed in none of the W–W pairs at 4.93 Å, all at 5.33 Å, none at 5.79 Å and all at 7.03 Å", "energy_meV_per_magnetic_atom": 0.4}, {"order": "spins opposed in none of the W–W pairs at 4.93 Å, half at 5.33 Å, half at 5.79 Å and all at 7.03 Å", "energy_meV_per_magnetic_atom": 0.5}, {"order": "spins opposed in none of the W–W pairs at 4.93 Å, half at 5.33 Å, half at 5.79 Å and none at 7.03 Å", "energy_meV_per_magnetic_atom": 0.5}, {"order": "spins opposed in all of the W–W pairs at 4.93 Å, none at 5.33 Å, none at 5.79 Å and all at 7.03 Å", "energy_meV_per_magnetic_atom": 1.6}]}, "ground_state": {"method": "r²SCAN+U", "program": "dft", "energy_above_hull_meV_per_atom": 0}, "notes_on_the_results": {"notes": ["By their coarse meshes of k-points, the list's energies can be several meV off.", "The magnetic order is undecided, since the lowest states are too close to rank with confidence. One of them has opposed spins and no net moment, and the values are for another.", "This is the lowest state found from 14 collinear starts. The list's distances and energies, per W, are from rougher runs with fewer k-points, on the structure relaxed from parallel spins. With the full k-points, and relaxed only where that promised a gain, the best other state lies 0.4 meV per W higher. The gap depends on the order: in r²SCAN+U and on the same k-points, another state, with opposed spins and no net moment, has a gap that is 0.08 eV wider. In the rougher runs, an opposed order at +2.0 meV per W has a gap in r²SCAN+U that is 0.22 eV wider than parallel spins'. The list leaves out further states, from +0.6 up.", "The electrons with a U may settle in several states, and this is the lowest that a search found in this cell."]}}